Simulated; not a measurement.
{"formula": "AgAuZn6", "space_group": "R-3", "property": "electric field gradients and quadrupole couplings", "method": {"name": "r²SCAN", "program": "dft", "known_error": "These runs use's own PAW data, which differ from the ground state's."}, "notes": ["The gradients are for atoms at rest. Vzz is the tensor's principal value of largest size. A coupling is the size of eQVzz/h, for the isotope's tabulated quadrupole moment Q (Stone, IAEA, INDC(NDS)-0833, 2021).", "Spin–orbit coupling is left out, which can move the gradients at and beside Au. In our tests it moved some heavy elements' by next to nothing, and Bi's in Bi₂Se₃ by over half."], "caution": "Some of these results are doubtful; see the notes after them.", "values": {"sites": {"Ag": {"Vzz_1e21_V_per_m2": 6.97, "asymmetry": 0.02}, "Au": {"Vzz_1e21_V_per_m2": 15.1, "asymmetry": 0.01, "Vzz_axis": "along c", "isotope": "197Au", "quadrupole_coupling_size_MHz": 200, "highest_NQR_line_MHz": 100}, "Zn": {"Vzz_1e21_V_per_m2": 3.38, "asymmetry": 0.99, "isotope": "67Zn", "quadrupole_coupling_size_MHz": 9.96, "highest_NQR_line_MHz": 2.64}}}, "structure": {"cell": {"a": 7.371, "c": 7.71}, "sites": [["Ag", "3a", 0, 0, 0], ["Au", "3b", 0, 0, 0.5], ["Zn", "18f", 0.0019, 0.2888, 0.7482]], "relaxed_in": "r²SCAN", "starting_structure": "a calculated one from the Alexandria database"}, "ground_state": {"method": "r²SCAN", "program": "dft", "energy_above_hull_meV_per_atom": 35, "magnetic_order": "none"}, "notes_on_the_results": {"notes": ["By Löwdin's projections in the DFT code, Au's d orbitals hold 9.78 electrons, and dxy + dx²−y² − (dxz + dyz)/2 − dz² is −0.04, with z along the axis of Vzz. These counts move charge from anions to cations, so they compare only between sites with like neighbours, and to about 0.03 electron. A positive imbalance makes Vzz more positive, but uneven p orbitals, which aren't counted, often outweigh it.", "The gradient at Au is less sure than the known error says. Those of linear gold(I) were 11 to 38% too small, and those of square-planar gold(III) up to 1.9 mm/s off, most of all where the measured one is near zero.", "At Ag and Zn, a coarser mesh of k-points may change the gradient by up to a quarter, or by 0.04 × 10²¹ V/m² where it is small.", "Where the asymmetry is near 1, Vzz's sign and axis say little.", "The remaining notes are on the crystal's structure and ground state.", "The crystal's relaxation began in space group P-1 with 8 atoms in the primitive cell, and ended within 0.03 Å of the higher symmetry of space group R-3.", "Another structure of this formula, one from Alexandria in space group P-6m2, lies 19 meV per atom below the crystal."]}, "run_times": {"this_property": ["r²SCAN single point with electric field gradients (8 atoms, 3,432 k-points): 2.5 min on 16 vCPUs (Intel Xeon).", "r²SCAN single point with electric field gradients on a coarser k-mesh as a check (8 atoms, 1,666 k-points): 37 s on 16 vCPUs (Intel Xeon).", "r²SCAN single point (8 atoms, 770 k-points): 18 s on 16 vCPUs (AMD EPYC).", "Together these used 54 vCPU-minutes."]}}